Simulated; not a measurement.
{"molecule": "RhF(CO)3", "what": "How tricarbonylfluororhodium ionises, takes up an electron and breaks into ions, in the gas", "formula": "C3FO3Rh", "ligands": {"CO": "carbonyl"}, "about": "Each species is calculated as one molecule in vacuum, in its lowest form found. Molecules are chosen to fill series, and some have never been made.", "series": ["The ions of MF(CO)3, in the gas", "The ions of Rh(CO)3X, in the gas", "The ions of RhF(CO)ₙ, in the gas", "Ions by the loss of F from MF(CO)3, in the gas", "Ions by the loss of X from Rh(CO)3X, in the gas", "Ions by the loss of F from RhF(CO)ₙ, in the gas", "Ions by the loss of CO from MF(CO)3, in the gas", "Ions by the loss of CO from Rh(CO)3X, in the gas", "Ions by the loss of CO from RhF(CO)ₙ, in the gas"], "method": {"program": "PySCF 2.15.1, with density fitting. Our own code converges most of its orbitals, by direct minimisation, moves the atoms, and does some of its sums in a faster order.", "structures": "Relaxed in ωB97X-D3(BJ) and def2-TZVP (def2-SVP on C and H past 12 atoms), with core potentials beyond Kr, and with diffuse s and p functions for an anion. Differences of its forces gave the harmonic vibrations. Hirshfeld's charges and spins rest on spherical, spin-restricted Hartree–Fock atoms in their ground configurations, with fractional fillings.", "search": "A neutral's shapes, conformers and spins were searched with the learned potential OrbMol-v2, and then with DFT. Each ion was relaxed in its likely spins, first in def2-SVP, from the neutral's structure, from forms that the potential proposed and, with up to 8 atoms, from stretched and bent ones. It's the lowest form that any start reached, even if its bonds changed. Other isomers weren't searched for, and may lie lower.", "energies": "Differences of single points on those structures, with all electrons and scalar relativity (X2C), in x2c-TZVPPall with diffuse s, p and d functions (on H, x2c-TZVPall with a diffuse s). Each electronic state is the lowest found in ωB97X-D3(BJ), and the other methods start from it. Open shells are unrestricted, and so is a singlet where that was found to lower it. The main method is ωB97M-V, whose VV10 term is added after convergence, and B2GP-PLYP is a double hybrid. Each species has the spin that is lowest in ωB97M-V, unless all three other functionals put another lower. PBE0, and r²SCAN more so, tend to spread a hole or an extra electron too widely, which makes such ions too stable. An anion counts only if it holds its electron, in ωB97M-V and at its own structure, since the energy of one that doesn't depends on the basis.", "CCSD(T)": "On BHandHLYP's determinant of the same state, in x2c-QZVPPall with diffuse s to f functions (on H, x2c-TZVPPall with diffuse s and p). The empty orbitals are cut to the natural ones with fillings over about 10⁻⁴, and MP2 adds the rest. The valence is correlated, with the outer core of groups 1 to 12 and the filled d shell of groups 13 and 14. It isn't extrapolated to a complete basis.", "shared_terms": "Every method's value includes the same spin–orbit shift, from two-component X2C with Boettger's screening, in a split-valence basis, with 30% exact and 70% non-collinear Slater exchange, whose spin part is scaled where a transition metal's spin would otherwise change. In tests that scaling itself lowered a state by up to 0.14 eV (2% of an ionisation energy), and which states had it isn't recorded. The shift can also miss much of a degenerate level's lowering, which matters most in small radicals of heavy metals. Adiabatic values and thresholds are for 0 K, with the same unscaled zero-point energies. Vertical ones have none. An affinity is positive where the anion lies below the neutral.", "neutrals_whose_search_was_refined_in_PBE0-D3(BJ)_in_dft": ["Rh(CO)3", "CO"]}, "checks_against_measurements": ["On 24 measured vertical ionisation energies of transition metals' compounds (d⁰ and d¹⁰ halides and oxides, metallocenes and two carbonyls), ωB97M-V is off by a mean of 0.22 eV (2.3%), which passes the limit of 5% that was set beforehand, as do its trends. It had no case like this one, so this counts as unchecked.", "On 23 measured adiabatic ionisation energies of transition metals' compounds (small oxides, carbonyls, Cp compounds and three monofluorides), ωB97M-V is off by a mean of 0.22 eV (2.9%), which passes the limit of 5% that was set beforehand, as do its trends. It had no case like this one, so this counts as unchecked.", "On 36 measured adiabatic electron affinities of transition metals' compounds (mostly oxides and carbonyls, with only two halides), ωB97M-V is off by a mean of 0.20 eV (9.8%), which passes the limit of 12% that was set beforehand, as do its trends. It had no case like this one, so this counts as unchecked.", "On 14 measured vertical detachment energies (two thirds of them of metal halides' closed-shell anions), ωB97M-V is off by a mean of 0.13 eV (2.7%), but that is too few to judge. It gave no value for 1 more. Its mean signed error is -2.0%, and its largest is 0.22 eV. Its differences between related molecules are 17% off, and 5 of the 5 that are clearly not zero have the right sign. The other methods' mean errors are PBE0-D3(BJ) 11.1% on 14, r²SCAN-D4 15.0% on 14, B2GP-PLYP-D3(BJ) 5.4% on 14, CCSD(T) 1.2% on 14.", "On 16 measured thresholds of dissociative ionisation (of halomethanes, three hydrides and three carbonyls), ωB97M-V is off by a mean of 0.25 eV (2.1%), which passes the limit of 3% that was set beforehand, as do its trends. It had no case like this one, so this counts as unchecked.", "Vertical affinities and the other thresholds have no check of their own."], "check_of_the_search": "120 of these molecules, of up to 25 atoms, were drawn at random and calculated again from other starts, with twice the search. Of 63 main-group ones, 59 kept their ionisation energies and adiabatic affinity within 0.05 eV (about 0.5% of an ionisation energy), and in 1 a value changed by over 0.2 eV or only one search found the ion. Of 57 with a transition metal, 54 kept their ionisation energies and adiabatic affinity within 0.05 eV (about 0.5% of an ionisation energy), and in none a value changed by over 0.2 eV or only one search found the ion.", "check_in_a_second_code": "Psi4 1.11 repeated ωB97M-V's single points for 56 small molecules drawn at random, from its own first guess and with no search for the electronic state. Of 99 adiabatic ionisation energies and affinities, 88 agree within 0.02 eV (about 0.2% of an ionisation energy, or 1% of an affinity), and 9 differ by over 0.1 eV. In 8 of those Psi4's total energies are the higher, as they would be if it stopped in a higher state. The median difference is 0.3 meV. ", "ionisation": {"vertical_ionisation_energy": {"eV": {"ωB97M-V": 9.2, "PBE0-D3(BJ)": 9.25, "r²SCAN-D4": 9.32, "B2GP-PLYP-D3(BJ)": 9.48, "CCSD(T)": 9.33}, "agreement": "They agree on its sign, and span 0.28 eV (3% of ωB97M-V's).", "of_which_eV": {"spin–orbit": -0.02}}, "adiabatic_ionisation_energy": {"eV": {"ωB97M-V": 8.91, "PBE0-D3(BJ)": 9.08, "r²SCAN-D4": 9.24, "B2GP-PLYP-D3(BJ)": 9.34, "CCSD(T)": 9.16}, "agreement": "They agree on its sign, and span 0.43 eV (5% of ωB97M-V's).", "of_which_eV": {"zero-point": 0.0, "spin–orbit": -0.03}}, "the_ion's_relaxation_from_the_neutral's_structure_in_ωB97M-V_eV": -0.29, "the_orbital_that_is_emptied_in_ωB97M-V": {"percent_on": {"Rh 4d": 81, "Rh 5s": 12}, "rms_radius_Å": 1.2, "without_that_electron_it_is_a": "doublet"}}, "attachment": {"vertical_electron_affinity": {"eV": {"ωB97M-V": 0.84, "PBE0-D3(BJ)": 1.1, "r²SCAN-D4": 1.2, "B2GP-PLYP-D3(BJ)": 0.9, "CCSD(T)": 0.82}, "agreement": "They agree on its sign, and span 0.38 eV (45% of ωB97M-V's).", "of_which_eV": {"spin–orbit": 0.0}}, "adiabatic_electron_affinity": {"eV": {"ωB97M-V": 1.18, "PBE0-D3(BJ)": 1.41, "r²SCAN-D4": 1.63, "B2GP-PLYP-D3(BJ)": 1.45, "CCSD(T)": 1.25}, "agreement": "They agree on its sign, and span 0.45 eV (38% of ωB97M-V's).", "of_which_eV": {"zero-point": 0.07, "spin–orbit": 0.0}}, "anion's_vertical_detachment_energy": {"eV": {"ωB97M-V": 1.95, "PBE0-D3(BJ)": 2.14, "r²SCAN-D4": 2.23, "B2GP-PLYP-D3(BJ)": 2.16, "CCSD(T)": 1.98}, "agreement": "They agree on its sign, and span 0.28 eV (14% of ωB97M-V's).", "of_which_eV": {"spin–orbit": 0.0}}, "the_ion's_relaxation_from_the_neutral's_structure_in_ωB97M-V_eV": -0.27, "the_extra_electron's_orbital_in_the_relaxed_anion_in_ωB97M-V": {"percent_on": {"C 2p": 37, "Rh 4d": 25, "O 2p": 15, "C 2s": 10, "F 2p": 6, "beyond the free atoms' filled and partly filled shells": 7}, "rms_radius_Å": 2.1, "without_that_electron_it_is_a": "singlet"}}, "breaking": {"a_threshold_is": "The least energy that an electron has to bring, for two parts at rest in their lowest forms. An ion can appear later than that, since no barrier or rate of breaking is calculated, and attachment happens only at the molecule's resonances, which aren't calculated either. A negative threshold means that the step gives out energy. To break a bond into neutrals or an ion pair, an electron usually has to excite the molecule first, which can take several eV more than the energy given. Only the breaks that are listed were calculated, and another, such as one within a ligand or the loss of H2 or HX, may need less.", "breaks": [{"parts": [{"species": "Rh(CO)3", "name": "tricarbonylrhodium", "spins": {"Rh(CO)3": "doublet", "Rh(CO)3⁺": "singlet", "Rh(CO)3⁻": "singlet"}, "in_ωB97M-V_eV": {"adiabatic ionisation energy": 7.27, "adiabatic electron affinity": 2.15}}, {"species": "F", "name": "fluorine atom", "spins": {"F": "doublet", "F⁺": "triplet", "F⁻": "singlet"}, "in_ωB97M-V_eV": {"adiabatic ionisation energy": 17.43, "adiabatic electron affinity": 3.34}}], "thresholds": [{"bond dissociation energy at 0 K": "RhF(CO)3 → Rh(CO)3 + F", "eV": {"ωB97M-V": 4.32, "PBE0-D3(BJ)": 4.14, "r²SCAN-D4": 4.31, "B2GP-PLYP-D3(BJ)": 4.19, "CCSD(T)": 4.37}, "agreement": "They agree on its sign, and span 0.23 eV (5% of ωB97M-V's).", "of_which_eV": {"zero-point": -0.1, "spin–orbit": 0.0}}, {"dissociative ionisation": "e⁻ + RhF(CO)3 → Rh(CO)3⁺ + F + 2 e⁻", "eV": {"ωB97M-V": 11.6, "PBE0-D3(BJ)": 11.65, "r²SCAN-D4": 12.03, "B2GP-PLYP-D3(BJ)": 11.81, "CCSD(T)": 11.77}, "agreement": "They agree on its sign, and span 0.43 eV (4% of ωB97M-V's).", "of_which_eV": {"zero-point": -0.06, "spin–orbit": 0.0}, "dissociation_energy_of_RhF(CO)3⁺_into_these_in_ωB97M-V_eV": 2.68}, {"dissociative ionisation": "e⁻ + RhF(CO)3 → Rh(CO)3 + F⁺ + 2 e⁻", "eV": {"ωB97M-V": 21.75, "PBE0-D3(BJ)": 21.57, "r²SCAN-D4": 21.84, "B2GP-PLYP-D3(BJ)": 21.56, "CCSD(T)": 21.69}, "agreement": "They agree on its sign, and span 0.28 eV (1% of ωB97M-V's).", "of_which_eV": {"zero-point": -0.1, "spin–orbit": 0.0}, "dissociation_energy_of_RhF(CO)3⁺_into_these_in_ωB97M-V_eV": 12.84}, {"dissociative attachment": "e⁻ + RhF(CO)3 → Rh(CO)3⁻ + F", "eV": {"ωB97M-V": 2.17, "PBE0-D3(BJ)": 1.82, "r²SCAN-D4": 1.79, "B2GP-PLYP-D3(BJ)": 1.49, "CCSD(T)": 1.98}, "agreement": "They agree on its sign, and span 0.68 eV (31% of ωB97M-V's).", "of_which_eV": {"zero-point": -0.12, "spin–orbit": 0.0}, "dissociation_energy_of_RhF(CO)3⁻_into_these_in_ωB97M-V_eV": 3.35}, {"dissociative attachment": "e⁻ + RhF(CO)3 → Rh(CO)3 + F⁻", "eV": {"ωB97M-V": 0.99, "PBE0-D3(BJ)": 0.92, "r²SCAN-D4": 1.03, "B2GP-PLYP-D3(BJ)": 0.84, "CCSD(T)": 1.02}, "agreement": "They agree on its sign, and span 0.19 eV (19% of ωB97M-V's).", "of_which_eV": {"zero-point": -0.1, "spin–orbit": 0.0}, "dissociation_energy_of_RhF(CO)3⁻_into_these_in_ωB97M-V_eV": 2.17}, {"ion pair": "e⁻ + RhF(CO)3 → Rh(CO)3⁺ + F⁻ + e⁻", "eV": {"ωB97M-V": 8.26, "PBE0-D3(BJ)": 8.43, "r²SCAN-D4": 8.75, "B2GP-PLYP-D3(BJ)": 8.45, "CCSD(T)": 8.43}, "agreement": "They agree on its sign, and span 0.49 eV (6% of ωB97M-V's).", "of_which_eV": {"zero-point": -0.06, "spin–orbit": 0.0}}]}, {"parts": [{"species": "RhF(CO)2", "name": "dicarbonylfluororhodium", "spins": {"RhF(CO)2": "singlet", "RhF(CO)2⁺": "doublet", "RhF(CO)2⁻": "doublet"}, "in_ωB97M-V_eV": {"adiabatic ionisation energy": 9.26, "adiabatic electron affinity": 1.87}}, {"species": "CO", "name": "carbon monoxide", "spins": {"CO": "singlet", "CO⁺": "doublet"}, "in_ωB97M-V_eV": {"adiabatic ionisation energy": 14.21}, "notes": ["No form of CO⁻ was found that holds its electron and lies less than 1 eV above CO, in ωB97X-D3(BJ) and without zero-point energy."]}], "thresholds": [{"bond dissociation energy at 0 K": "RhF(CO)3 → RhF(CO)2 + CO", "eV": {"ωB97M-V": 1.19, "PBE0-D3(BJ)": 1.29, "r²SCAN-D4": 1.33, "B2GP-PLYP-D3(BJ)": 1.31, "CCSD(T)": 1.24}, "agreement": "They agree on its sign, and span 0.14 eV (12% of ωB97M-V's).", "of_which_eV": {"zero-point": -0.08, "spin–orbit": 0.0}}, {"dissociative ionisation": "e⁻ + RhF(CO)3 → RhF(CO)2⁺ + CO + 2 e⁻", "eV": {"ωB97M-V": 10.45, "PBE0-D3(BJ)": 10.73, "r²SCAN-D4": 10.91, "B2GP-PLYP-D3(BJ)": 11.03, "CCSD(T)": 10.8}, "agreement": "They agree on its sign, and span 0.58 eV (6% of ωB97M-V's).", "of_which_eV": {"zero-point": -0.09, "spin–orbit": -0.03}, "dissociation_energy_of_RhF(CO)3⁺_into_these_in_ωB97M-V_eV": 1.54}, {"dissociative ionisation": "e⁻ + RhF(CO)3 → RhF(CO)2 + CO⁺ + 2 e⁻", "eV": {"ωB97M-V": 15.41, "PBE0-D3(BJ)": 15.27, "r²SCAN-D4": 15.17, "B2GP-PLYP-D3(BJ)": 15.33, "CCSD(T)": 15.24}, "agreement": "They agree on its sign, and span 0.24 eV (2% of ωB97M-V's).", "of_which_eV": {"zero-point": -0.07, "spin–orbit": 0.0}, "dissociation_energy_of_RhF(CO)3⁺_into_these_in_ωB97M-V_eV": 6.5}, {"dissociative attachment": "e⁻ + RhF(CO)3 → RhF(CO)2⁻ + CO", "eV": {"ωB97M-V": -0.67, "PBE0-D3(BJ)": -0.69, "r²SCAN-D4": -0.78, "B2GP-PLYP-D3(BJ)": -0.93, "CCSD(T)": -0.79}, "agreement": "They agree on its sign, and span 0.26 eV (39% of ωB97M-V's).", "of_which_eV": {"zero-point": -0.14, "spin–orbit": 0.0}, "dissociation_energy_of_RhF(CO)3⁻_into_these_in_ωB97M-V_eV": 0.51}, {"ion pair": "e⁻ + RhF(CO)3 → RhF(CO)2⁻ + CO⁺ + e⁻", "eV": {"ωB97M-V": 13.54, "PBE0-D3(BJ)": 13.28, "r²SCAN-D4": 13.06, "B2GP-PLYP-D3(BJ)": 13.1, "CCSD(T)": 13.2}, "agreement": "They agree on its sign, and span 0.48 eV (4% of ωB97M-V's).", "of_which_eV": {"zero-point": -0.14, "spin–orbit": 0.0}}]}], "notes": ["In ωB97M-V the lowest dissociative ionisation here is e⁻ + RhF(CO)3 → RhF(CO)2⁺ + CO + 2 e⁻, at 10.45 eV. It's the lowest in the other methods too.", "In ωB97M-V the lowest dissociative attachment here is e⁻ + RhF(CO)3 → RhF(CO)2⁻ + CO, at -0.67 eV. It's the lowest in the other methods too."]}, "structures": [{"species": "RhF(CO)3", "spin": "singlet", "spins_relaxed": ["singlet", "triplet"], "starts_relaxed": {"by the learned potential": 22, "by DFT": 11}, "in_ωB97X-D3(BJ)": {"parts": [{"part": "Rh", "count": 1, "Hirshfeld_charge_e": 0.25}, {"part": "F", "count": 1, "distances_Å": {"Rh–F": 1.953}, "Hirshfeld_charge_e": -0.39}, {"part": "CO", "count": 1, "distances_Å": {"Rh–C": 1.851}, "Hirshfeld_charge_e": -0.05}, {"part": "CO", "count": 2, "distances_Å": {"Rh–C": 1.958}, "Hirshfeld_charge_e": 0.09}], "angles_degrees": {"C–Rh–C": [92, 175], "C–Rh–F": [88, 180]}, "zero_point_energy_eV": 0.73, "harmonic_wavenumbers_cm⁻¹": "52 76 86 119 139 323 329 404 408 448 476 535 537 590 610 2153 2215 2282", "atoms_Å": "Rh 0.000 0.000 0.000; F -1.182 -0.651 -1.412; C 1.122 0.619 1.335; O 1.813 1.000 2.155; C 1.474 -0.892 -0.931; O 2.298 -1.417 -1.489; C -1.571 0.832 0.823; O -2.494 1.294 1.271"}}, {"species": "RhF(CO)3⁺", "spin": "doublet", "⟨S²⟩_in_ωB97M-V": 0.75, "starts_relaxed": {"by the learned potential": 21, "by DFT": 6}, "in_ωB97X-D3(BJ)": {"parts": [{"part": "Rh", "count": 1, "Hirshfeld_charge_e": 0.63, "Hirshfeld_spin": 0.96}, {"part": "F", "count": 1, "distances_Å": {"Rh–F": 1.898}, "Hirshfeld_charge_e": -0.3, "Hirshfeld_spin": 0.01}, {"part": "CO", "count": 1, "distances_Å": {"Rh–C": 1.974}, "Hirshfeld_charge_e": 0.18, "Hirshfeld_spin": 0.0}, {"part": "CO", "count": 2, "distances_Å": {"Rh–C": 2.024}, "Hirshfeld_charge_e": 0.24, "Hirshfeld_spin": 0.01}], "angles_degrees": {"C–Rh–C": [94, 172], "C–Rh–F": [86, 180]}, "zero_point_energy_eV": 0.731, "harmonic_wavenumbers_cm⁻¹": "79 83 88 98 153 305 315 357 376 392 406 478 511 521 638 2302 2334 2364", "atoms_Å": "Rh 0.000 0.000 0.000; F -1.160 -0.642 -1.357; C 1.209 0.670 1.410; O 1.896 1.051 2.206; C 1.465 -0.983 -0.993; O 2.225 -1.543 -1.583; C -1.647 0.880 0.784; O -2.588 1.337 1.165"}}, {"species": "RhF(CO)3⁻", "spin": "doublet", "⟨S²⟩_in_ωB97M-V": 0.76, "starts_relaxed": {"by the learned potential": 18, "by DFT": 6}, "in_ωB97X-D3(BJ)": {"parts": [{"part": "Rh", "count": 1, "Hirshfeld_charge_e": 0.11, "Hirshfeld_spin": 0.39}, {"part": "F", "count": 1, "distances_Å": {"Rh–F": 2.082}, "Hirshfeld_charge_e": -0.5, "Hirshfeld_spin": 0.06}, {"part": "CO", "count": 1, "distances_Å": {"Rh–C": 1.84}, "Hirshfeld_charge_e": -0.25, "Hirshfeld_spin": 0.19}, {"part": "CO", "count": 2, "distances_Å": {"Rh–C": 1.932}, "Hirshfeld_charge_e": -0.18, "Hirshfeld_spin": 0.18}], "angles_degrees": {"C–Rh–C": [93, 94, 150], "C–Rh–F": [92, 159]}, "zero_point_energy_eV": 0.662, "harmonic_wavenumbers_cm⁻¹": "26 64 76 102 115 267 353 365 385 399 419 482 497 510 536 1980 2007 2090", "atoms_Å": "Rh 0.000 0.000 0.000; F -1.146 -0.318 -1.709; C 1.154 0.832 1.167; O 1.859 1.230 1.995; C 1.322 -1.289 -0.569; O 2.212 -1.945 -0.880; C -1.568 0.443 1.039; O -2.426 0.831 1.697"}}], "run_times": ["search over shapes, conformers and spins, with the learned potential OrbMol-v2, 2 runs (6 to 8 atoms): 22 to 28 s each on 4 vCPUs (AMD EPYC).", "ωB97X-D3(BJ) relaxations of a neutral species, with its vibrations, and its single points in four functionals and with spin–orbit coupling, and its ions at that structure, its Hartree–Fock orbitals and its dipole in small fields, in PySCF, 2 runs (7 to 8 atoms): 674 to 1,050 s each on 8 vCPUs (AMD EPYC, Intel Xeon).", "CCSD(T) in a quadruple-zeta basis, in PySCF, 12 runs (7 to 8 atoms): 339 to 6,796 s each on 32 vCPUs (AMD EPYC, Intel Xeon).", "search over the ions' shapes, conformers and spins, with the learned potential OrbMol-v2, 3 runs (6 to 8 atoms): 23 to 43 s each on 4 vCPUs (AMD EPYC).", "ωB97X-D3(BJ) relaxations of a cation, with its vibrations, and its single points in four functionals and with spin–orbit coupling, in PySCF, 2 runs (7 to 8 atoms): 638 to 1,312 s each on 8 vCPUs (AMD EPYC, Intel Xeon).", "ωB97X-D3(BJ) relaxations of an anion, with its vibrations, and its single points in four functionals and with spin–orbit coupling, in PySCF, 2 runs (7 to 8 atoms): 781 to 1,358 s each on 8 vCPUs (AMD EPYC, Intel Xeon).", "ωB97X-D3(BJ) relaxations of a neutral species, with its vibrations, and its single points in four functionals and with spin–orbit coupling, and its ions at that structure, its Hartree–Fock orbitals and its dipole in small fields, in PySCF, 3 runs (1 to 6 atoms): 14 to 1,286 s each on 4 vCPUs (AMD EPYC).", "CCSD(T) in a quadruple-zeta basis, in PySCF, 5 runs (1 to 2 atoms): 7 to 11 s each on 4 vCPUs (AMD EPYC).", "ωB97X-D3(BJ) relaxations of a cation, with its vibrations, and its single points in four functionals and with spin–orbit coupling, in PySCF, 3 runs (1 to 6 atoms): 10 to 1,037 s each on 4 vCPUs (AMD EPYC).", "ωB97X-D3(BJ) relaxations of an anion, with its vibrations, and its single points in four functionals and with spin–orbit coupling, in PySCF, 2 runs (1 to 6 atoms): 13 to 1,171 s each on 4 vCPUs (AMD EPYC).", "CCSD(T) in a quadruple-zeta basis, in PySCF, 6 runs (6 atoms): 244 to 2,081 s each on 16 vCPUs (AMD EPYC, Intel Xeon).", "ωB97X-D3(BJ) relaxations of an anion, in PySCF (2 atoms): 14 s on 4 vCPUs (AMD EPYC)."]}